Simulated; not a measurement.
{"formula": "C6H16Cl2CuN8O2S2", "space_group": "P2_1/c", "property": "electric field gradients and quadrupole couplings", "method": {"name": "r²SCAN+rVV10", "program": "dft", "known_error": "In our tests on 74 crystals, none a known magnet or with a U, 83 quadrupole couplings lay typically 10% from the measured ones, but small ones can be far off, and in four salts with nearly degenerate d orbitals Fe's Mössbauer splittings were mostly 1.6 to 3 times too large."}, "notes": ["The gradients are for atoms at rest. Vzz is the tensor's principal value of largest size. A coupling is the size of eQVzz/h, for the isotope's tabulated quadrupole moment Q (Stone, IAEA, INDC(NDS)-0833, 2021). A site's number counts its element's sites in the structure's order.", "The gradients are those of the magnetic state, whose order, uneven filling of the orbitals or slight distortion can give a site a gradient or an asymmetry that the structure's symmetry forbids. Where it makes a site's atoms differ, the largest is given. An NQR line leaves out the hyperfine field of that order, which would split it.", "Our tests had no ²H, and no ¹⁴N in a molecule. Where water or a CH₃, NH₃ or NH₄ group turns, a measured coupling is an average, and can be far smaller.", "The remaining notes are on the crystal's structure and ground state.", "Without a U, the gap in r²SCAN+rVV10 of a compound with moments on an open d shell can be several times too narrow.", "r²SCAN+rVV10 can choose the wrong magnetic order, or give one to a crystal that really has none."], "caution": "Some of these results are doubtful; see the notes after them.", "structure": {"cell": {"a": 9.289, "b": 9.827, "c": 8.315, "beta": 92.2}, "sites": [["Cu", "2a", 0, 0, 0], ["C", "4e", 0.2974, 0.0866, 0.9488], ["C", "4e", 0.3043, 0.0726, 0.5122], ["C", "4e", 0.3324, 0.09, 0.6859], ["O", "4e", 0.354, 0.6971, 0.3773], ["N", "4e", 0.0899, 0.0241, 0.7815], ["N", "4e", 0.2324, 0.0696, 0.8005], ["N", "4e", 0.4318, 0.1226, 0.9185], ["N", "4e", 0.4548, 0.1241, 0.7571], ["H", "4e", 0.0329, 0.0952, 0.7128], ["H", "4e", 0.0891, 0.566, 0.2162], ["H", "4e", 0.2155, 0.138, 0.4702], ["H", "4e", 0.2714, 0.5322, 0.9863], ["H", "4e", 0.2631, 0.7282, 0.4212], ["H", "4e", 0.401, 0.0962, 0.4479], ["H", "4e", 0.3959, 0.7258, 0.8212], ["H", "4e", 0.5171, 0.1492, 1], ["S", "4e", 0.2187, 0.0589, 0.1248], ["Cl", "4e", 0.0613, 0.7131, 0.012]], "relaxed_in": "r²SCAN+rVV10", "starting_structure": "a measured one from the Crystallography Open Database"}, "values": {"sites": {"Cu": {"Vzz_1e21_V_per_m2": -11.5, "asymmetry": 0.18, "Vzz_axis": "at 90° to its shortest bond (to N)", "isotope": "63Cu", "quadrupole_coupling_size_MHz": 60.9, "highest_NQR_line_MHz": 30.6}, "C1": {"Vzz_1e21_V_per_m2": -1.39, "asymmetry": 0.45}, "C2": {"Vzz_1e21_V_per_m2": 1.54, "asymmetry": 0.02}, "C3": {"Vzz_1e21_V_per_m2": -2.71, "asymmetry": 0.12}, "O": {"Vzz_1e21_V_per_m2": -12.8, "asymmetry": 0.83, "isotope": "17O", "quadrupole_coupling_size_MHz": 7.9, "highest_NQR_line_MHz": 2.15}, "N1": {"Vzz_1e21_V_per_m2": 10.2, "asymmetry": 0.67, "isotope": "14N", "quadrupole_coupling_size_MHz": 5.02, "highest_NQR_line_MHz": 4.61}, "N2": {"Vzz_1e21_V_per_m2": -9.01, "asymmetry": 0.58, "isotope": "14N", "quadrupole_coupling_size_MHz": 4.45, "highest_NQR_line_MHz": 3.98}, "N3": {"Vzz_1e21_V_per_m2": 6.85, "asymmetry": 0.84, "isotope": "14N", "quadrupole_coupling_size_MHz": 3.38, "highest_NQR_line_MHz": 3.25}, "N4": {"Vzz_1e21_V_per_m2": 8.08, "asymmetry": 0.91, "isotope": "14N", "quadrupole_coupling_size_MHz": 3.99, "highest_NQR_line_MHz": 3.9}, "H1": {"Vzz_1e21_V_per_m2": 2.78, "asymmetry": 0.17, "isotope": "2H", "quadrupole_coupling_size_MHz": 0.192, "highest_NQR_line_MHz": 0.152}, "H2": {"Vzz_1e21_V_per_m2": 2.67, "asymmetry": 0.17, "isotope": "2H", "quadrupole_coupling_size_MHz": 0.185, "highest_NQR_line_MHz": 0.146}, "H3": {"Vzz_1e21_V_per_m2": 2.66, "asymmetry": 0.04, "isotope": "2H", "quadrupole_coupling_size_MHz": 0.184, "highest_NQR_line_MHz": 0.139}, "H4": {"Vzz_1e21_V_per_m2": 2.69, "asymmetry": 0.05, "isotope": "2H", "quadrupole_coupling_size_MHz": 0.186, "highest_NQR_line_MHz": 0.141}, "H5": {"Vzz_1e21_V_per_m2": 3.46, "asymmetry": 0.12, "isotope": "2H", "quadrupole_coupling_size_MHz": 0.239, "highest_NQR_line_MHz": 0.187}, "H6": {"Vzz_1e21_V_per_m2": 2.83, "asymmetry": 0.04, "isotope": "2H", "quadrupole_coupling_size_MHz": 0.196, "highest_NQR_line_MHz": 0.149}, "H7": {"Vzz_1e21_V_per_m2": 3.48, "asymmetry": 0.11, "isotope": "2H", "quadrupole_coupling_size_MHz": 0.24, "highest_NQR_line_MHz": 0.187}, "H8": {"Vzz_1e21_V_per_m2": 1.92, "asymmetry": 0.25, "isotope": "2H", "quadrupole_coupling_size_MHz": 0.133, "highest_NQR_line_MHz": 0.108}, "S": {"Vzz_1e21_V_per_m2": 20.6, "asymmetry": 0.27, "isotope": "33S", "quadrupole_coupling_size_MHz": 34.6, "highest_NQR_line_MHz": 17.5}, "Cl": {"Vzz_1e21_V_per_m2": 1.42, "asymmetry": 0.8, "isotope": "35Cl", "quadrupole_coupling_size_MHz": 2.81, "highest_NQR_line_MHz": 1.55}}}, "ground_state": {"method": "r²SCAN+rVV10", "program": "dft", "energy_above_hull_meV_per_atom": 212, "magnetic_order": "ferromagnetic", "kind_of_order_is_decided_in_this_method": false}, "notes_on_the_results": {"notes": ["By Löwdin's projections, Cu's d orbitals hold 9.42 electrons, and dxy + dx²−y² − (dxz + dyz)/2 − dz² is −0.51, with z along the axis of Vzz. These counts move charge from anions to cations, so they compare only between sites with like neighbours, and to about 0.03 electron. A positive imbalance makes Vzz more positive, but uneven p orbitals, which aren't counted, often outweigh it.", "Where the asymmetry is near 1, Vzz's sign and axis say little.", "The remaining notes are on the crystal's structure and ground state.", "The magnetic order is undecided, since the lowest states are too close to rank with confidence."]}, "run_times": {"this_property": ["r²SCAN+rVV10 single point with electric field gradients (74 atoms, 48 k-points, spin-polarised): 2.9 min on 16 vCPUs (Intel Xeon).", "r²SCAN+rVV10 single point (74 atoms, 48 k-points, spin-polarised): 2.8 min on 16 vCPUs (Intel Xeon).", "Together these used 92 vCPU-minutes."]}}